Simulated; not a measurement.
{"series": "Capture at the levels of Cl_O–Ge_Al in α-Al₂O₃", "what_changes": "the charge", "about": "These values are gathered from the members' own records, and the series may have further members that aren't given here. A pair of members is compared in the methods that have both. The methods disagree on it if two put it in opposite orders, each by more than any stated margin, and it's otherwise too close to tell if one is within that margin. Signs are counted likewise. A percentage is null where the mean size is within the margin. Agreement between methods doesn't show that they're right.", "quantities": [{"quantity": "the level above the valence band, in eV", "methods_and_checks": ["DFT, in supercells of 120 to 224 sites, with the screened hybrid HSE06, r²SCAN with 1/ε∞ of exact exchange (DD-r²SCAN), the middle-range hybrid HISS and plain r²SCAN. Each has its own band edges and its own curves, along the line between the two charges' minima. A small v is a vacancy. HSE06's levels passed their lab check, missing 55 measured ones, mostly in Si, Ge and GaN, by 0.13 eV on average (10% of the gap), while HISS's and r²SCAN's failed it. HSE06's differences within a host missed by 0.14 eV, nearly their own mean size, its only three in oxides were about 0.4 eV too shallow, and no gate oxide or silicon nitride was checked."], "members": [{"member": "(+2/+1)", "note": "+1 is never the stable charge. Its own record has further notes.", "HSE06": 4.98, "DD-r²SCAN": 6.19, "HISS": 5.77, "r²SCAN": 4.11}, {"member": "(+1/0)", "note": "+1 is never the stable charge.", "HSE06": 4.47, "DD-r²SCAN": 5.62, "HISS": 5.12, "r²SCAN": 3.73}, {"member": "(0/-1)", "HSE06": 6.99, "DD-r²SCAN": 7.97, "HISS": 7.64, "r²SCAN": 6.16}, {"member": "(-1/-2)", "HSE06": 7.53, "DD-r²SCAN": 8.68, "HISS": 8.22, "r²SCAN": 6.8}], "agreement": {"margin": 0.03, "all methods": {"on_each_member's_sign": {"agree": 4, "disagree": 0}, "on_each_pair's_order": {"agree": 6, "disagree": 0}}, "DD-r²SCAN against HSE06": {"on_each_member's_sign": {"agree": 4, "disagree": 0}, "on_each_pair's_order": {"agree": 6, "disagree": 0}, "mean_difference": 1.12, "mean_absolute_difference_as_percent_of_the_mean_size": 18.7, "mean_absolute_difference_in_changes_between_members_as_percent_of_their_mean_size": 6.2}, "HISS against HSE06": {"on_each_member's_sign": {"agree": 4, "disagree": 0}, "on_each_pair's_order": {"agree": 6, "disagree": 0}, "mean_difference": 0.695, "mean_absolute_difference_as_percent_of_the_mean_size": 11.6, "mean_absolute_difference_in_changes_between_members_as_percent_of_their_mean_size": 4.1}, "r²SCAN against HSE06": {"on_each_member's_sign": {"agree": 4, "disagree": 0}, "on_each_pair's_order": {"agree": 6, "disagree": 0}, "mean_difference": -0.793, "mean_absolute_difference_as_percent_of_the_mean_size": 13.2, "mean_absolute_difference_in_changes_between_members_as_percent_of_their_mean_size": 4.6}}}, {"quantity": "the mean of the two charges' relaxation energies, in eV", "methods_and_checks": ["DFT, in supercells of 120 to 224 sites, with the screened hybrid HSE06, r²SCAN with 1/ε∞ of exact exchange (DD-r²SCAN), the middle-range hybrid HISS and plain r²SCAN. Each has its own band edges and its own curves, along the line between the two charges' minima. A small v is a vacancy. These missed their lab check: 20 in HSE06, mostly in GaN, were too large by 0.17 eV on average (53% of their mean), as an offset and not a factor, though changes within a host were good to 28%."], "members": [{"member": "(+2/+1)", "note": "+1 is never the stable charge. Its own record has further notes.", "HSE06": 1.85, "DD-r²SCAN": 1.98, "HISS": 1.99, "r²SCAN": 1.78}, {"member": "(+1/0)", "note": "+1 is never the stable charge.", "HSE06": 1.66, "DD-r²SCAN": 1.83, "HISS": 1.84, "r²SCAN": 1.58}, {"member": "(0/-1)", "note": "r²SCAN's rests on an extended curve.", "HSE06": 1.5, "DD-r²SCAN": 1.62, "HISS": 1.6, "r²SCAN": 1.49}, {"member": "(-1/-2)", "HSE06": 1.43, "DD-r²SCAN": 1.56, "HISS": 1.59, "r²SCAN": 1.36}], "agreement": {"margin": 0.03, "all methods": {"on_each_member's_sign": {"agree": 4, "disagree": 0}, "on_each_pair's_order": {"agree": 5, "disagree": 0}}, "DD-r²SCAN against HSE06": {"on_each_member's_sign": {"agree": 4, "disagree": 0}, "on_each_pair's_order": {"agree": 6, "disagree": 0}, "mean_difference": 0.138, "mean_absolute_difference_as_percent_of_the_mean_size": 8.5, "mean_absolute_difference_in_changes_between_members_as_percent_of_their_mean_size": 10.6}, "HISS against HSE06": {"on_each_member's_sign": {"agree": 4, "disagree": 0}, "on_each_pair's_order": {"agree": 5, "disagree": 0}, "mean_difference": 0.145, "mean_absolute_difference_as_percent_of_the_mean_size": 9.0, "mean_absolute_difference_in_changes_between_members_as_percent_of_their_mean_size": 18.3}, "r²SCAN against HSE06": {"on_each_member's_sign": {"agree": 4, "disagree": 0}, "on_each_pair's_order": {"agree": 6, "disagree": 0}, "mean_difference": -0.0575, "mean_absolute_difference_as_percent_of_the_mean_size": 3.6, "mean_absolute_difference_in_changes_between_members_as_percent_of_their_mean_size": 14.8}}}, {"quantity": "the classical barrier to capturing an electron, in eV, where the level is in the gap and the curves give one under 2.5", "methods_and_checks": ["DFT, in supercells of 120 to 224 sites, with the screened hybrid HSE06, r²SCAN with 1/ε∞ of exact exchange (DD-r²SCAN), the middle-range hybrid HISS and plain r²SCAN. Each has its own band edges and its own curves, along the line between the two charges' minima. A small v is a vacancy. These missed their lab check: half of 16 in HSE06 were 0.12 to 2.3 eV where the measured activation energy is under 0.09, so a high one doesn't show that the real capture is slow."], "members": [{"member": "(+2/+1)", "note": "+1 is never the stable charge. Its own record has further notes. HSE06's, DD-r²SCAN's, HISS's and r²SCAN's rest on an extended curve."}, {"member": "(+1/0)", "note": "+1 is never the stable charge."}, {"member": "(0/-1)", "note": "DD-r²SCAN's, HISS's and r²SCAN's rest on an extended curve.", "HSE06": 0.03, "DD-r²SCAN": 0.03, "HISS": 0.0, "r²SCAN": 0.05}, {"member": "(-1/-2)", "DD-r²SCAN": 0.0, "HISS": 0.02}]}, {"quantity": "the classical barrier to capturing a hole, in eV, where the level is in the gap and the curves give one under 2.5", "methods_and_checks": ["DFT, in supercells of 120 to 224 sites, with the screened hybrid HSE06, r²SCAN with 1/ε∞ of exact exchange (DD-r²SCAN), the middle-range hybrid HISS and plain r²SCAN. Each has its own band edges and its own curves, along the line between the two charges' minima. A small v is a vacancy. These missed their lab check: half of 16 in HSE06 were 0.12 to 2.3 eV where the measured activation energy is under 0.09, so a high one doesn't show that the real capture is slow."], "members": [{"member": "(+2/+1)", "note": "+1 is never the stable charge. Its own record has further notes."}, {"member": "(+1/0)", "note": "+1 is never the stable charge."}, {"member": "(0/-1)", "note": "HSE06's is over 2.5."}, {"member": "(-1/-2)", "note": "HSE06's is over 2.5."}]}]}